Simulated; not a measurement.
{"formula": "SrSn(SO4)2", "space_group": "P-3", "property": "electronic permittivity and Born charges", "method": {"name": "HSE06 perturbation theory, with the ions held, on the structure from r²SCAN", "program": "dft", "known_error": "In our tests of HSE06 on 19 crystals without moments, the electronic permittivity was typically 2% from the measured one, and at worst 35% too low."}, "notes": ["The indices and the reflectance, at normal incidence, hold well below the gap and above the vibrations, and the polarisability is by Clausius and Mossotti's relation. A single permittivity is a mean over directions, and the single index and the reflectance follow from the mean electronic permittivity. The principal indices are listed lowest first, and the birefringence is their spread.", "Tensors have x along a and y in the plane of a and b, and a Born tensor is that of the atom at its site's listed position, with a row for each direction of the field. An element's sites are numbered in the structure's order.", "The values leave out spin–orbit coupling.", "The remaining notes are on the crystal's structure and ground state.", "The gap in r²SCAN is typically 20 to 30% too narrow, by our tests."], "caution": "Some of these results are doubtful; see the notes after them.", "values": {"electronic_permittivity": 2.81, "refractive_index": 1.68, "principal_refractive_indices": [1.667, 1.667, 1.699], "birefringence": 0.031, "reflectance_below_the_gap": 0.064, "electronic_polarisability_Å3_per_formula_unit": 16.7, "electronic_permittivity_tensor": [[2.78, 0, 0], [0, 2.78, 0], [0, 0, 2.89]], "born_charges_e": [{"site": "Sr", "mean": 2.57, "tensor": [[2.5, 0.04, 0], [-0.04, 2.5, 0], [0, 0, 2.72]]}, {"site": "Sn", "mean": 3.52, "tensor": [[2.91, 0.13, 0], [-0.13, 2.91, 0], [0, 0, 4.73]]}, {"site": "S", "mean": 4.11, "tensor": [[4.57, -0.33, 0], [0.33, 4.57, 0], [0, 0, 3.18]]}, {"site": "O1", "mean": -1.65, "tensor": [[-1.37, 0.08, 0], [-0.08, -1.37, 0], [0, 0, -2.21]]}, {"site": "O2", "mean": -1.84, "tensor": [[-0.9, -0.05, 0.03], [-0.16, -3.04, 0.97], [0.01, 0.74, -1.57]]}]}, "structure": {"cell": {"a": 5.243, "c": 7.817}, "sites": [["Sr", "1a", 0, 0, 0], ["Sn", "1b", 0, 0, 0.5], ["S", "2d", "1/3", "2/3", 0.2033], ["O", "2d", "1/3", "2/3", 0.0151], ["O", "6g", 0.1398, 0.3615, 0.2661]], "relaxed_in": "r²SCAN", "starting_structure": "a calculated one from the Alexandria database"}, "ground_state": {"method": "r²SCAN", "program": "dft", "energy_above_hull_meV_per_atom": 105, "magnetic_order": "none"}, "notes_on_the_results": {"notes": ["The structure's stability wasn't tested in HSE06. In r²SCAN a vibration at Γ is imaginary, at 83i cm⁻¹."]}, "run_times": {"this_property": ["HSE06 single point (12 atoms, 18 k-points): 10 s on 16 vCPUs (Intel Xeon).", "HSE06 DFPT permittivity and Born charges with their ground state (12 atoms, 18 k-points, further k-points of its own for the field's response): 41 s on 16 vCPUs (Intel Xeon).", "Together these used 14 vCPU-minutes."]}}